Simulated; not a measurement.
{"formula": "K2LiTaO4", "space_group": "I-4", "property": "electric field gradients and quadrupole couplings", "method": {"name": "r²SCAN", "program": "dft", "known_error": "In our tests on 74 crystals, 83 quadrupole couplings of various elements lay typically 10% from the measured ones, and within 25% four times in five, though small ones can be far off."}, "notes": ["The gradients are for atoms at rest. Vzz is the tensor's principal value of largest size. A coupling is the size of eQVzz/h, for the isotope's tabulated quadrupole moment Q (Stone, IAEA, INDC(NDS)-0833, 2021). A site's number counts its element's sites in the structure's order.", "Spin–orbit coupling is left out, which can move the gradients at and beside Ta. In our tests it moved some heavy elements' by next to nothing, and Bi's in Bi₂Se₃ by over half.", "The remaining notes are on the crystal's structure and ground state.", "In a wide-gap oxide of Ti, V, Nb, Ta, Mo or W, the gap in r²SCAN is typically 0 to 15% below the measured edge of absorption, by our tests."], "values": {"sites": {"K1": {"Vzz_1e21_V_per_m2": 3.31, "asymmetry": 0.0, "isotope": "39K", "quadrupole_coupling_size_MHz": 4.83, "highest_NQR_line_MHz": 2.42}, "K2": {"Vzz_1e21_V_per_m2": 0.8, "asymmetry": 0.0, "isotope": "39K", "quadrupole_coupling_size_MHz": 1.17, "highest_NQR_line_MHz": 0.584}, "Li": {"Vzz_1e21_V_per_m2": 0.167, "asymmetry": 0.0, "Vzz_axis": "along c", "isotope": "7Li", "quadrupole_coupling_size_MHz": 0.161, "highest_NQR_line_MHz": 0.081}, "Ta": {"Vzz_1e21_V_per_m2": 9.04, "asymmetry": 0.0, "isotope": "181Ta", "quadrupole_coupling_size_MHz": 693, "highest_NQR_line_MHz": 149}, "O": {"Vzz_1e21_V_per_m2": 1.19, "asymmetry": 0.22, "isotope": "17O", "quadrupole_coupling_size_MHz": 0.739, "highest_NQR_line_MHz": 0.22}}}, "structure": {"cell": {"a": 5.805, "c": 7.73}, "sites": [["K", "2a", 0, 0, 0], ["K", "2c", 0, 0.5, 0.25], ["Li", "2b", 0, 0, 0.5], ["Ta", "2d", 0, 0.5, 0.75], ["O", "8g", 0.1386, 0.2728, 0.617]], "relaxed_in": "r²SCAN", "starting_structure": "a calculated one from the Alexandria database"}, "ground_state": {"method": "r²SCAN", "program": "dft", "energy_above_hull_meV_per_atom": 39, "magnetic_order": "none"}, "run_times": {"this_property": ["r²SCAN single point with electric field gradients (8 atoms, 7×7×7 k-mesh): 14 s on 4 vCPUs (Intel Xeon)."]}}